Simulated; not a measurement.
{"formula": "TlHoSe2", "space_group": "R-3m", "property": "Seebeck coefficient against doping and temperature", "of": {"carriers": "electrons"}, "method": {"name": "Boltzmann equation at a constant relaxation time, on r²SCAN's bands with spin–orbit coupling and without rVV10", "program": "VASP 6.6.1 and BoltzTraP2 26.3.1", "known_error": "In our only tests with gaps over 1 eV in r²SCAN, on three oxides and TiCoSb, whose gaps reach 2.2 eV, it fell short of all 14 measured coefficients, typically by a third."}, "notes": ["The bands are VASP's, with its own PAW files, since our DFT code can't give spin–orbit coupling with the PAW files that we made to hold 4f in the core. So their gap without the coupling can differ from the ground state's.", "BoltzTraP2 interpolated the bands from 276 k-points that symmetry leaves distinct, and misses further points near the edges by about 1 meV.", "Each mass is that of one parabolic band with as many electrons and the same conductivity or Seebeck coefficient.", "The values without an axis are for grains of all orientations side by side.", "While one sign of carrier conducts, the coefficient depends on how the relaxation time changes with energy, and not on its length. The second set of values has scattering in proportion to the density of states, which in doped crystals missed measurements by more, nearly always falling short, and sometimes had the wrong sign.", "Doping only moves the Fermi level in the static crystal's bands, which is crude at 10²¹ per cm³. Phonon drag and polarons are left out, and whether the crystal can be so doped or so heated isn't calculated.", "The remaining notes are on the crystal's structure and ground state.", "Ho is calculated as trivalent, with its 4f electrons held in the core, so their moment and levels are left out. Its PAW file is pslibrary's, regenerated with an added f projector that was set by agreement with VASP.", "The gap in r²SCAN+rVV10 is typically 20 to 30% too narrow, by our tests.", "With spin–orbit coupling a gap in r²SCAN+rVV10 is usually too narrow, so it needn't be nearer the real one than the gap without.", "The ground state's values with spin–orbit coupling are our DFT code's without it, plus the changes that VASP finds in r²SCAN, since our DFT code can't add it with our PAW files that hold 4f electrons in the core."], "caution": "Some of these results are doubtful; see the notes after them.", "structure": {"cell": {"a": 4.108, "c": 23.094}, "sites": [["Tl", "3a", 0, 0, 0], ["Ho", "3b", 0, 0, 0.5], ["Se", "6c", 0, 0, 0.2349]], "relaxed_in": "r²SCAN+rVV10", "starting_structure": "a calculated one from the Materials Project"}, "values": {"net_doping_per_cm3": [1e+18, 1e+19, 1e+20, 1e+21], "seebeck_coefficient_microvolt_per_K": {"300 K": [-629, -431, -238, -90], "600 K": [-727, -529, -333, -157], "900 K": [-780, -585, -388, -200]}, "seebeck_coefficient_with_scattering_by_density_of_states_microvolt_per_K": {"300 K": [-589, -391, -200, -42], "600 K": [-668, -470, -274, -98], "900 K": [-640, -522, -326, -144]}, "seebeck_coefficient_by_axis_microvolt_per_K": {"a": {"300 K": [-638, -441, -248, -105], "600 K": [-747, -549, -353, -173], "900 K": [-800, -603, -406, -214]}, "c": {"300 K": [-617, -419, -223, -61], "600 K": [-693, -495, -298, -119], "900 K": [-736, -543, -346, -159]}}, "conductivity_over_relaxation_time_1e18_per_ohm_m_s": {"300 K": [0.027, 0.27, 2.7, 27], "600 K": [0.027, 0.27, 2.7, 26], "900 K": [0.026, 0.26, 2.6, 25]}, "conductivity_over_relaxation_time_by_axis_1e18_per_ohm_m_s": {"a": {"300 K": [0.023, 0.23, 2.3, 26], "600 K": [0.025, 0.25, 2.5, 28], "900 K": [0.027, 0.27, 2.7, 27]}, "c": {"300 K": [0.036, 0.36, 3.5, 28], "600 K": [0.029, 0.29, 2.9, 23], "900 K": [0.024, 0.24, 2.3, 20]}}, "undoped_seebeck_coefficient_microvolt_per_K": {"900 K": 377}, "undoped_seebeck_coefficient_with_scattering_by_density_of_states_microvolt_per_K": {"900 K": 737}, "undoped_seebeck_coefficient_by_axis_microvolt_per_K": {"a": {"900 K": 209}, "c": {"900 K": 547}}, "undoped_conductivity_over_relaxation_time_1e18_per_ohm_m_s": {"900 K": 0.0024}, "undoped_conductivity_over_relaxation_time_by_axis_1e18_per_ohm_m_s": {"a": {"900 K": 0.0018}, "c": {"900 K": 0.0036}}, "undoped_carriers_of_each_sign_per_cm3": {"900 K": 2.2e+16}, "fermi_level_above_the_conduction_band_bottom_eV": {"300 K": [-0.13, -0.07, 0.0, 0.12], "600 K": [-0.31, -0.19, -0.06, 0.1], "900 K": [-0.51, -0.33, -0.15, 0.06]}, "conductivity_mass_in_electron_masses": {"300 K": [1.0, 1.0, 1.0, 1.1], "600 K": [1.1, 1.1, 1.1, 1.1], "900 K": [1.1, 1.1, 1.1, 1.1]}, "seebeck_mass_in_electron_masses": {"300 K": [2.9, 2.9, 2.8, 3.2], "600 K": [3.1, 3.1, 3.1, 3.3], "900 K": [3.1, 3.1, 3.2, 3.2]}, "highest_power_factor_over_relaxation_time_1e10_W_per_m_K2_s": {"300 K": 22, "600 K": 65, "900 K": 100}, "doping_at_that_power_factor_per_cm3": {"300 K": 1e+21, "600 K": 1e+21, "900 K": 1e+21}, "seebeck_coefficient_at_that_power_factor_microvolt_per_K": {"300 K": -90, "600 K": -157, "900 K": -200}, "with_a_coefficient_of_at_least_100_microvolt_per_K": {"highest_power_factor_over_relaxation_time_1e10_W_per_m_K2_s": {"300 K": 21}, "doping_at_that_power_factor_per_cm3": {"300 K": 8e+20}, "seebeck_coefficient_at_that_power_factor_microvolt_per_K": {"300 K": -100}}, "gap_of_these_bands_eV": 1.35}, "ground_state": {"method": "r²SCAN+rVV10", "program": "our DFT code", "energy_above_hull_meV_per_atom": 0, "magnetic_order_without_4f_moments": "none"}, "notes_on_the_results": {"notes": ["The bands have a gap of 1.35 eV, against a gap of 1.47 eV without spin–orbit coupling. The 4f electrons of Ho are held in the core. That leaves out their moments, which would scatter the carriers, and their levels, which may lie in the gap and trap them.", "Within 0.3 eV of their bottom, the conduction bands have minima at the zone-boundary point k = (0, 0.5, 1) (3 valleys) and at the zone-boundary point k = (0, 0.5, 1) (3 valleys, 0.13 eV higher). Here k is in the reciprocal axes of the conventional cell. Valleys with a barrier of under 15 meV between them count as one.", "At 900 K and light doping, the undoped crystal's own electrons and holes shrink the second set's values, which then hang on the gap.", "The undoped values hang on the gap, and the coefficient above all on the assumption that electrons and holes have the same relaxation time. At 900 K they hold only for a perfect crystal, since a real one's defects can outnumber so few carriers. At 300 and 600 K the gap is too wide for the sums to give them.", "The highest power factor is sought among the dopings of 10¹⁷ to 10²¹ per cm³ that give the coefficient the carriers' own sign, and leave the Fermi level within 0.5 eV of the gap. At 300, 600 and 900 K it is still rising at one of those limits. At 300 K its coefficient is under 100 μV/K in size, so the carriers' own conduction of heat would leave a poor thermoelectric.", "The remaining notes are on the crystal's structure and ground state.", "The ground state's band edges weren't searched for again with spin–orbit coupling, so its gap with that may be too wide."]}, "run_times": {"this_property": ["VASP, r²SCAN single point, 2 runs (4 atoms): 21 s (49 k-points, light settings) and 44 s (242 k-points) on 4 vCPUs (AMD EPYC).", "VASP, r²SCAN single point with band energies (4 atoms, 100 k-points, bands at 123 k-points): 2.2 min on 4 vCPUs (AMD EPYC).", "VASP, r²SCAN+SOC single point with band energies, 3 runs (4 atoms, 100 k-points): from 3.1 min (bands at 48 k-points) to 7.6 min (bands at 157 k-points) on 16 vCPUs (AMD EPYC), summing to 18 min.", "BoltzTraP2, band interpolation and Boltzmann transport (4 atoms, 5 bands, 276 irreducible k-points): 5 s on 4 vCPUs (Intel Xeon).", "BoltzTraP2, band interpolation and search for valleys (4 atoms, 5 bands, 276 irreducible k-points): 3 s on 4 vCPUs (Intel Xeon).", "Together these used 5.0 vCPU-hours."]}}